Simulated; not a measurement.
{"formula": "Hf2CrAl3", "space_group": "R-3m", "property": "plasma frequency and Fermi velocity", "method": {"name": "r²SCAN", "program": "The DFT code and BoltzTraP2 26.3.1", "known_error": "In our tests on 28 metals, its plasma frequencies missed the measured ones by 13% in the median and were mostly too high, most of all in the magnets Fe and FeSn, at 1.7 and 2.6 times the measured."}, "notes": ["BoltzTraP2 interpolated the bands from 290 irreducible k-points. The sums over the Fermi surface are at 300 K, without spin–orbit coupling. The plasma frequency is Drude's, unscreened. All electrons are taken to have one mean free path λ, which isn't calculated. Correlations that make electrons heavier are left out.", "These are the figures of the magnetic order that is given, and can change much with that order.", "The remaining notes are on the crystal's structure and ground state.", "r²SCAN can give a metal moments that are too large, or that the real one lacks, and can choose the wrong order."], "structure": {"cell": {"a": 5.286, "c": 12.723}, "sites": [["Hf", "6c", 0, 0, 0.3717], ["Cr", "3a", 0, 0, 0], ["Al", "9d", 0.5, 0, 0.5]], "relaxed_in": "r²SCAN", "starting_structure": "a calculated one from the Alexandria database"}, "values": {"plasma_frequency_eV": 2.28, "rms_fermi_velocity_1e5_m_per_s": 2.39, "resistivity_times_mean_free_path_1e-16_ohm_m2": 24.2, "lowest_plasma_frequency_eV": 2.1, "highest_plasma_frequency_eV": 2.62, "resistivity_times_mean_free_path_along_best_axis_1e-16_ohm_m2": 19.8, "resistivity_times_mean_free_path_along_worst_axis_1e-16_ohm_m2": 27.3}, "ground_state": {"method": "r²SCAN", "program": "dft", "energy_above_hull_meV_per_atom": 0, "magnetic_order": "antiferromagnetic"}, "notes_on_the_results": {"notes": ["The plasma frequency is 2.10 eV in the ab plane and 2.62 along c, with a root mean square of 2.28. On their own k-mesh, these sums have 0.60 states per eV and atom at the Fermi level.", "The resistivity times λ is 27.3 × 10⁻¹⁶ Ω m² in the ab plane and 19.8 along c, with a harmonic mean of 24.2."]}, "run_times": {"this_property": ["r²SCAN single point with band energies, 5 runs (12 atoms, 500 k-points, spin-polarised): from 14 s (bands at 48 k-points) to 45 s (bands at 320 k-points) on 16 vCPUs (AMD EPYC), summing to 2.4 min.", "BoltzTraP2, band interpolation and Boltzmann transport, 3 runs (12 atoms, 10 bands): from 3 s (48 irreducible k-points) to 4 s (290 irreducible k-points) on 4 vCPUs (AMD EPYC), summing to 10 s.", "Together these used 38 vCPU-minutes."]}}